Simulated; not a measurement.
{"formula": "C31H34Co3O6P3", "space_group": "P1", "property": "band gap", "method": {"name": "HSE06, without phonons or spin–orbit coupling, but for the values that name the coupling", "program": "dft", "known_error": ""}, "notes": ["If this gap lies between the filled and the empty d levels of Co, HSE06 may overstate it, since in pyrite it sets such levels over 1 eV farther apart than GW does (Zhang and Jiang, 2021, Front. Chem. 9, 747972).", "Coordinates of k are in the reciprocal axes of the conventional cell."], "caution": "The crystal's structure or ground state is in some doubt; see the notes after the results.", "values": {"band_gap_eV": 3.19, "gap_type": "direct", "valence_top_at": "zone-boundary point k = (0.5, 0, −0.5)", "conduction_bottom_at": "zone-boundary point k = (0.5, 0, −0.5)", "least_direct_gap_eV": 3.19, "band_gap_with_spin_orbit_eV": 3.18}, "structure": {"cell": {"a": 9.81, "b": 10.08, "c": 10.166, "alpha": 113.28, "beta": 114.48, "gamma": 95.73}, "sites": [["Co", "1a", 0.0081, 0.0091, 0.002], ["Co", "1a", 0.0593, 0.8212, 0.0933], ["Co", "1a", 0.9051, 0.978, 0.1708], ["H", "1a", 0.0081, 0.377, 0.7435], ["H", "1a", 0.0306, 0.3689, 0.016], ["H", "1a", 0.0365, 0.5242, 0.1829], ["H", "1a", 0.0867, 0.1605, 0.7758], ["H", "1a", 0.1352, 0.9894, 0.7338], ["H", "1a", 0.1772, 0.5429, 0.8689], ["H", "1a", 0.1985, 0.5359, 0.1474], ["H", "1a", 0.1976, 0.6983, 0.4394], ["H", "1a", 0.2697, 0.5132, 0.5403], ["H", "1a", 0.3341, 0.9734, 0.627], ["H", "1a", 0.3352, 0.2253, 0.5956], ["H", "1a", 0.4262, 0.5201, 0.3351], ["H", "1a", 0.4611, 0.2945, 0.4545], ["H", "1a", 0.4719, 0.6047, 0.827], ["H", "1a", 0.4785, 0.7454, 0.1201], ["H", "1a", 0.4828, 0.0406, 0.1727], ["H", "1a", 0.5348, 0.0668, 0.9165], ["H", "1a", 0.4912, 0.318, 0.8971], ["H", "1a", 0.5683, 0.366, 0.219], ["H", "1a", 0.5675, 0.7792, 0.5664], ["H", "1a", 0.6252, 0.6647, 0.0935], ["H", "1a", 0.6483, 0.1685, 0.2062], ["H", "1a", 0.6566, 0.0326, 0.72], ["H", "1a", 0.6738, 0.8108, 0.2884], ["H", "1a", 0.6724, 0.1037, 0.3496], ["H", "1a", 0.7027, 0.0383, 0.5705], ["H", "1a", 0.7389, 0.45, 0.6101], ["H", "1a", 0.7577, 0.7513, 0.8472], ["H", "1a", 0.7705, 0.4709, 0.0536], ["H", "1a", 0.8086, 0.188, 0.779], ["H", "1a", 0.8592, 0.4696, 0.3462], ["H", "1a", 0.9822, 0.003, 0.5715], ["H", "1a", 1.0029, 0.7296, 0.5789], ["H", "1a", 1.0042, 0.5394, 0.7143], ["C", "1a", 0.0383, 0.0366, 0.7025], ["C", "1a", 0.0485, 0.501, 0.8058], ["C", "1a", 0.0702, 0.4927, 0.0879], ["C", "1a", 0.1299, 0.8696, 0.9665], ["C", "1a", 0.1736, 0.1618, 0.0875], ["C", "1a", 0.252, 0.8613, 0.246], ["C", "1a", 0.2874, 0.7376, 0.5655], ["C", "1a", 0.3274, 0.6347, 0.6224], ["C", "1a", 0.3634, 0.8929, 0.6718], ["C", "1a", 0.4417, 0.6868, 0.7852], ["C", "1a", 0.4769, 0.9453, 0.8349], ["C", "1a", 0.4581, 0.2941, 0.6649], ["C", "1a", 0.5158, 0.8426, 0.8937], ["C", "1a", 0.5287, 0.3328, 0.5857], ["C", "1a", 0.5521, 0.5665, 0.3874], ["C", "1a", 0.5457, 0.3461, 0.8338], ["C", "1a", 0.6033, 0.7691, 0.1559], ["C", "1a", 0.6097, 0.0711, 0.2187], ["C", "1a", 0.6328, 0.4793, 0.3233], ["C", "1a", 0.6327, 0.7128, 0.5191], ["C", "1a", 0.6864, 0.4209, 0.6742], ["C", "1a", 0.7038, 0.4337, 0.9226], ["C", "1a", 0.7521, 0.0654, 0.6994], ["C", "1a", 0.7765, 0.4703, 0.8432], ["C", "1a", 0.7955, 0.5378, 0.3946], ["C", "1a", 0.7953, 0.7744, 0.5879], ["C", "1a", 0.8644, 0.8364, 0.9586], ["C", "1a", 0.8766, 0.6846, 0.5267], ["C", "1a", 0.8942, 0.1228, 0.0861], ["C", "1a", 0.973, 0.8343, 0.2369], ["C", "1a", 0.9905, 0.1309, 0.3699], ["P", "1a", 0.6632, 0.9128, 0.108], ["P", "1a", 0.8973, 0.9698, 0.7533], ["P", "1a", 0.9858, 0.5784, 0.9577], ["O", "1a", 0.0437, 0.2377, 0.4973], ["O", "1a", 0.2072, 0.8409, 0.9033], ["O", "1a", 0.2865, 0.2545, 0.1336], ["O", "1a", 0.3798, 0.8864, 0.3441], ["O", "1a", 0.8461, 0.2264, 0.0955], ["O", "1a", 0.971, 0.7817, 0.3207]], "relaxed_in": "r²SCAN+rVV10", "starting_structure": "a measured one from the Crystallography Open Database"}, "ground_state": {"method": "r²SCAN+rVV10", "program": "dft", "energy_above_hull_meV_per_atom": 220, "band_gap_eV": 2.42, "magnetic_order": "none"}, "notes_on_the_results": {"notes": ["The conduction bands are as low at the zone-boundary point k = (0.5, 0.5, −0.5), to within 0.01 eV.", "The gap with spin–orbit coupling is HSE06's, less the 0.01 eV that the coupling takes from the gap in r²SCAN on this structure.", "The remaining notes are on the crystal's structure and ground state.", "The crystal's relaxation moved far from the starting structure.", "Its volume ends 7% smaller than in the measured structure from which it began. The calculation leaves out thermal and zero-point expansion."]}, "run_times": {"this_property": ["HSE06 single point with band energies (77 atoms, 12 k-points, bands at 7 k-points): 70 s on 32 vCPUs (AMD EPYC).", "r²SCAN single point, 2 runs (77 atoms): 23 s (18 k-points) and 61 s (4×4×4 k-mesh) on 16 vCPUs (AMD EPYC).", "r²SCAN single point with band energies, 2 runs (77 atoms, 18 k-points): 69 s (bands at 68 k-points) and 70 s (bands at 46 k-points) on 16 vCPUs (AMD EPYC).", "r²SCAN+SOC single point with band energies (77 atoms, 18 k-points, with a search for the band edges over many further k-points): 6.0 min on 16 vCPUs (Intel Xeon).", "Together these used 3.2 vCPU-hours.", "Of these, the runs added for a study of the band edges with spin–orbit coupling (methods run: r²SCAN, r²SCAN+SOC) used 2.6 vCPU-hours.", "A calculation may also rest on runs that weren't added for it."]}}